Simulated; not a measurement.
{"material": "amorphous SiO₂/largely crystalline HfO₂ with an oxide layer of 50% Pa and 50% Ti, at 3.6×10¹⁴ cations/cm²", "family": "thinner and thicker dipole layers between amorphous silica and largely crystalline hafnia", "design": {"dopant": "Pa", "codopant": "Ti", "share": 50, "cations": 4}, "added_cations_1e14_per_cm2": {"Pa": 1.81, "Ti": 1.81}, "method": "Learned potentials made this structure. NEP89 quenched the two films, and PET-MAD relaxed them, and then, with every mass set to 25 u, melted the middle of the stack at 5000 K, held it at 3200 K for 4.5 ps, cooled it to 1400 K in 9 ps and then to 100 K, and relaxed it. r²SCAN at 500 eV (PAW, Γ point, dipole correction) then relaxed it for up to 12 steps, towards 0.12 eV/Å. Atoms tagged 0 stayed where the potentials put them, and those tagged 2 moved as one body. The undoped stacks' and crystalline oxides' values were calculated beforehand in the DFT code, with the same PAW files. A threshold shift is the vacuum step of a blank, which is the same stack with a layer of HfO₂, less this stack's. The blank's layer has as many cations as this one. What HSE06 adds to the blank is taken from a blank with eight. No cell was tested for whether bonds still join the silica to the hafnia.", "check_against_measurements": "At this dose the method failed its check. With La, Al and Y, mean shifts from the blank were 0.165 V off, where predicting no shift gives 0.166, though the three came out in the measured order. From the stack with no layer, which wasn't the check's zero, they were 0.05 V off. The measured values were interpolated or scaled from other doses, and the other elements and quantities are unchecked at this one. No measured shift was compared for Pa. Measured with Ti alone, in other stacks: about +0.25 V for 1 nm of its oxide (Maeng et al., Applied Physics Letters 96, 082905, 2010).", "limits": "There is no silicon channel, gate metal or fixed charge, and the layer was put at the interface by hand. The potentials have no explicit long-range electrostatics. PET-MAD's energies favour large dipoles more than r²SCAN's do, so it probably exaggerates differences between layers. The slab's free faces can set its gap. The melt's height is fixed by an assumed volume for each oxide, which the added thickness mostly repeats.", "note": "This is one small glass. Its step scatters from glass to glass by 0.6 to 1.2 V, depending on the layer, so only the mean of many is a prediction. A state's shares are as the DFT code divides it among the atoms, and another division would give other shares.", "zero_of_the_shifts": "The blank only adds HfO₂ to HfO₂, which should shift nothing, yet its vacuum step lies 0.21 ± 0.05 V from that of the stack with no layer, for an unknown cause. So the zero of these shifts is unsure by about that much, and those from the blank were mostly more negative than the measured ones. This layer's mean shift is negative from the blank and positive from the stack with no layer, so the calculation doesn't show which way it moves a threshold.", "threshold_shift_of_all_cells_V": {"mean": -0.113, "standard_error": 0.058, "cells": 128, "mean_from_the_stack_with_no_layer": 0.1}, "r2SCAN": {"vacuum_step_hafnia_less_silica_eV": -1.135, "slab_gap_eV": 2.846, "highest_filled_state_shares": {"O": 0.95, "Si": 0.0, "Hf": 0.04, "Pa": 0.01, "Ti": 0.0}, "lowest_empty_state_shares": {"O": 0.12, "Si": 0.0, "Hf": 0.02, "Pa": 0.79, "Ti": 0.07}, "threshold_shift_V": -0.75, "largest_force_left_eV_per_angstrom": 0.09, "dopants": {"Pa": {"effective_coordination_number": 6.37, "oxygen_bond_angstrom": 2.247, "share_of_its_oxygens_on_Si": 0.2, "share_of_its_oxygens_on_Hf": 0.93}, "Ti": {"effective_coordination_number": 4.01, "oxygen_bond_angstrom": 1.865, "share_of_its_oxygens_on_Si": 0.5, "share_of_its_oxygens_on_Hf": 0.5}}, "Si_O_Si_bridges": 41, "oxygens_on_one_Si": 14, "O_O_bonds": 0}, "structure_from_the_learned_potentials": {"cell_angstrom": [10.5, 10.5, 29.0], "elements": "O O Si O Si Si Si O O O O Si O O O O O O O Si O Si O Si O Si Si O O Si O Si O O O O O Si O O Si O Si Si O O Si O O O O Si Si O O O Si O Si O O O O O O O O Si O Si Si O Hf O O Hf O Hf O O Hf O Hf O O O O O Hf Hf O O Hf O O O O Hf O O Hf O O O O O O O Hf Hf O O O O Hf O Hf O Hf Hf O O Hf Hf Hf O O Hf O O Hf O Hf O O O O Hf O Hf O O O O O Pa O Ti Pa O O O O O Ti O O", "tags": "0111000110110110100101010110110110111100010001011111101100011000100111012211111112222121122112112121121111221221212222211222112122222111221121211111111111111", "positions_angstrom": [[1.367, 3.552, 9.414], [0.843, 3.903, 11.989], [7.0, 4.723, 9.877], [2.942, 8.132, 13.738], [2.68, 0.043, 7.619], [1.785, 3.06, 7.918], [7.221, 2.867, 6.303], [1.18, 3.144, 15.551], [9.098, 10.137, 11.222], [1.906, 1.447, 7.851], [7.0, 8.552, 11.553], [0.808, 0.13, 13.546], [5.672, 4.278, 9.006], [1.297, 8.534, 16.291], [5.136, 7.156, 12.862], [3.459, 10.0, 8.965], [2.332, 0.7, 13.894], [0.466, 3.497, 6.993], [2.461, 7.602, 8.945], [10.451, 2.119, 15.234], [6.526, 1.433, 5.902], [8.15, 5.877, 14.502], [8.234, 2.994, 7.655], [7.542, 9.955, 10.951], [9.153, 5.465, 6.925], [3.599, 7.425, 12.447], [6.676, 10.233, 15.126], [6.089, 9.77, 7.136], [6.84, 0.73, 11.692], [6.457, 8.028, 12.976], [8.081, 5.749, 9.244], [0.116, 10.415, 10.776], [0.241, 1.511, 10.441], [5.876, 3.805, 6.516], [8.03, 9.777, 15.904], [3.911, 5.545, 15.537], [2.901, 5.957, 12.205], [1.208, 2.773, 10.851], [10.291, 7.312, 8.238], [7.688, 7.738, 7.714], [4.943, 3.433, 7.827], [4.749, 7.848, 16.299], [8.811, 6.591, 8.046], [9.366, 3.856, 6.773], [3.839, 0.305, 6.472], [3.676, 8.342, 11.102], [5.399, 0.698, 6.868], [2.572, 2.098, 11.493], [6.575, 3.144, 12.944], [3.078, 3.265, 13.815], [9.315, 6.61, 15.363], [7.451, 4.249, 12.143], [6.222, 1.568, 12.915], [5.242, 8.067, 8.926], [7.908, 3.576, 10.698], [8.993, 2.689, 15.62], [3.756, 8.474, 9.497], [8.5, 3.417, 5.384], [6.584, 8.789, 8.303], [6.263, 9.379, 13.841], [6.517, 5.354, 11.339], [1.533, 9.385, 7.323], [3.312, 3.668, 7.616], [7.314, 9.8, 9.352], [6.829, 1.247, 14.454], [0.505, 9.265, 9.716], [5.182, 1.82, 8.058], [4.975, 9.262, 17.119], [4.648, 1.327, 12.915], [3.12, 1.817, 13.005], [1.046, 8.33, 8.502], [1.077, 10.165, 12.021], [8.394, 9.574, 22.082], [4.896, 0.51, 23.609], [4.857, 6.734, 19.126], [3.328, 2.775, 19.488], [1.596, 1.607, 19.318], [2.675, 7.254, 15.5], [8.409, 4.057, 19.97], [4.863, 1.581, 19.316], [10.112, 2.606, 19.505], [10.142, 5.442, 21.801], [1.39, 4.323, 22.086], [3.144, 0.186, 21.798], [3.142, 5.434, 21.791], [7.144, 5.013, 15.459], [10.144, 0.191, 21.79], [6.977, 6.636, 17.749], [7.013, 2.934, 16.007], [6.644, 6.91, 23.183], [1.392, 0.508, 23.61], [10.177, 6.513, 17.985], [8.221, 0.072, 18.243], [1.39, 2.95, 23.56], [4.98, 3.202, 16.031], [8.488, 4.888, 13.216], [4.889, 2.952, 23.564], [6.536, 2.663, 19.426], [3.142, 2.908, 21.604], [1.427, 4.067, 19.987], [9.82, 8.515, 15.746], [8.391, 5.762, 23.616], [7.048, 1.561, 17.48], [1.371, 9.32, 19.668], [2.746, 6.66, 17.639], [10.149, 4.021, 18.081], [10.143, 8.165, 21.603], [6.643, 8.163, 21.6], [6.549, 7.878, 19.535], [10.144, 6.912, 23.188], [4.893, 5.76, 23.605], [8.401, 6.767, 19.826], [10.144, 2.915, 21.602], [8.325, 9.303, 19.897], [3.144, 6.907, 23.179], [3.143, 8.159, 21.595], [10.145, 1.658, 23.184], [6.645, 0.191, 21.792], [6.644, 1.656, 23.188], [1.338, 5.337, 18.403], [8.218, 1.516, 19.765], [8.394, 0.508, 23.61], [1.393, 9.573, 22.082], [3.144, 1.657, 23.188], [8.506, 5.336, 18.4], [0.427, 0.685, 15.95], [8.393, 8.204, 23.556], [3.195, 7.949, 19.442], [4.892, 8.202, 23.553], [8.395, 2.95, 23.558], [4.893, 4.319, 22.085], [6.644, 5.438, 21.794], [8.394, 4.325, 22.088], [10.41, 1.513, 13.688], [9.746, 9.112, 17.777], [6.889, 4.036, 17.844], [1.396, 8.202, 23.554], [4.895, 9.573, 22.082], [2.925, 1.466, 16.856], [10.123, 7.927, 19.483], [1.395, 5.761, 23.612], [6.352, 9.268, 18.038], [6.638, 2.912, 21.607], [3.54, 9.413, 17.904], [7.5, 7.176, 13.812], [1.416, 0.077, 17.727], [5.328, 10.381, 16.019], [3.064, 3.029, 16.066], [5.158, 5.688, 17.086], [10.483, 9.36, 14.128], [1.419, 6.795, 19.825], [4.923, 4.056, 19.95], [2.931, 3.975, 17.755], [4.869, 9.032, 20.101], [1.976, 4.759, 13.215], [9.973, 1.106, 18.156], [1.513, 5.864, 14.537]]}, "structure_after_r2SCAN": {"cell_angstrom": [10.5, 10.5, 29.0], "elements": "O O Si O Si Si Si O O O O Si O O O O O O O Si O Si O Si O Si Si O O Si O Si O O O O O Si O O Si O Si Si O O Si O O O O Si Si O O O Si O Si O O O O O O O O Si O Si Si O Hf O O Hf O Hf O O Hf O Hf O O O O O Hf Hf O O Hf O O O O Hf O O Hf O O O O O O O Hf Hf O O O O Hf O Hf O Hf Hf O O Hf Hf Hf O O Hf O O Hf O Hf O O O O Hf O Hf O O O O O Pa O Ti Pa O O O O O Ti O O", "tags": "0111000110110110100101010110110110111100010001011111101100011000100111012211111112222121122112112121121111221221212222211222112122222111221121211111111111111", "positions_angstrom": [[1.367, 3.552, 9.414], [0.745, 3.832, 11.951], [7.028, 4.675, 9.858], [2.952, 7.975, 13.73], [2.68, 0.043, 7.619], [1.785, 3.06, 7.918], [7.221, 2.867, 6.303], [1.056, 2.972, 15.562], [9.093, 10.092, 11.246], [1.906, 1.447, 7.851], [7.104, 8.37, 11.509], [0.768, 0.034, 13.533], [5.672, 4.278, 9.006], [1.161, 8.329, 16.2], [5.103, 6.985, 12.684], [3.459, 10.0, 8.965], [2.298, 0.627, 13.892], [0.466, 3.497, 6.993], [2.461, 7.602, 8.945], [10.346, 1.936, 15.202], [6.526, 1.433, 5.902], [8.147, 5.639, 14.446], [8.234, 2.994, 7.655], [7.556, 9.826, 10.953], [9.153, 5.465, 6.925], [3.563, 7.333, 12.382], [6.516, 9.991, 15.05], [6.089, 9.77, 7.136], [6.758, 0.537, 11.682], [6.447, 7.801, 12.876], [8.081, 5.749, 9.244], [0.095, 10.395, 10.773], [0.187, 1.48, 10.396], [5.876, 3.805, 6.516], [7.879, 9.555, 15.825], [3.736, 5.265, 15.512], [2.829, 5.894, 12.093], [1.15, 2.731, 10.815], [10.291, 7.312, 8.238], [7.688, 7.738, 7.714], [4.943, 3.433, 7.827], [4.569, 7.525, 16.314], [8.811, 6.591, 8.046], [9.366, 3.856, 6.773], [3.839, 0.305, 6.472], [3.64, 8.343, 11.1], [5.399, 0.698, 6.868], [2.509, 2.039, 11.442], [6.632, 2.955, 12.894], [2.954, 3.17, 13.772], [9.31, 6.44, 15.237], [7.497, 4.069, 12.086], [6.151, 1.414, 12.866], [5.242, 8.067, 8.926], [7.936, 3.476, 10.604], [8.862, 2.401, 15.584], [3.756, 8.474, 9.497], [8.5, 3.417, 5.384], [6.584, 8.789, 8.303], [6.191, 9.138, 13.747], [6.56, 5.218, 11.354], [1.533, 9.385, 7.323], [3.312, 3.668, 7.616], [7.314, 9.8, 9.352], [6.663, 1.021, 14.414], [0.505, 9.265, 9.716], [5.182, 1.82, 8.058], [4.782, 8.981, 17.04], [4.572, 1.275, 12.824], [3.043, 1.742, 12.951], [1.046, 8.33, 8.502], [1.083, 10.144, 11.997], [8.164, 9.155, 21.945], [4.666, 0.091, 23.472], [4.599, 6.352, 19.114], [3.106, 2.354, 19.287], [1.337, 1.196, 19.322], [2.569, 7.047, 15.446], [8.168, 3.677, 19.821], [4.673, 1.187, 19.213], [9.878, 2.266, 19.383], [9.912, 5.023, 21.664], [1.16, 3.904, 21.949], [2.914, -0.233, 21.661], [2.912, 5.014, 21.654], [7.24, 4.73, 15.449], [9.914, -0.228, 21.653], [6.705, 6.318, 17.709], [6.887, 2.696, 15.918], [6.414, 6.49, 23.046], [1.162, 0.089, 23.474], [9.945, 6.178, 17.865], [8.032, -0.252, 18.121], [1.159, 2.531, 23.423], [4.804, 2.911, 15.908], [8.545, 4.684, 13.156], [4.659, 2.533, 23.427], [6.318, 2.289, 19.3], [2.912, 2.489, 21.467], [1.209, 3.676, 19.823], [9.709, 8.346, 15.606], [8.161, 5.343, 23.48], [6.881, 1.27, 17.355], [1.169, 8.931, 19.555], [2.524, 6.392, 17.562], [9.924, 3.696, 17.97], [9.912, 7.746, 21.466], [6.413, 7.744, 21.462], [6.354, 7.542, 19.402], [9.914, 6.493, 23.051], [4.663, 5.341, 23.468], [8.196, 6.39, 19.725], [9.914, 2.496, 21.466], [8.109, 8.912, 19.748], [2.914, 6.488, 23.042], [2.913, 7.74, 21.458], [9.915, 1.239, 23.047], [6.415, -0.228, 21.655], [6.414, 1.237, 23.051], [1.097, 5.006, 18.297], [8.002, 1.129, 19.651], [8.164, 0.089, 23.473], [1.163, 9.154, 21.944], [2.914, 1.238, 23.051], [8.254, 5.011, 18.268], [0.372, 0.488, 15.857], [8.163, 7.785, 23.419], [2.946, 7.628, 19.336], [4.662, 7.782, 23.416], [8.165, 2.531, 23.421], [4.663, 3.9, 21.948], [6.414, 5.019, 21.657], [8.164, 3.906, 21.951], [10.358, 1.413, 13.634], [9.602, 8.824, 17.659], [6.608, 3.732, 17.744], [1.165, 7.783, 23.417], [4.664, 9.154, 21.945], [2.743, 1.362, 17.1], [9.891, 7.569, 19.35], [1.165, 5.342, 23.475], [6.161, 8.992, 17.943], [6.408, 2.492, 21.47], [3.326, 9.155, 17.792], [7.404, 6.902, 13.764], [1.228, -0.214, 17.681], [5.136, 10.069, 15.902], [2.932, 2.802, 16.022], [4.797, 5.308, 17.221], [10.415, 9.237, 14.021], [1.176, 6.41, 19.726], [4.683, 3.664, 19.781], [2.857, 3.811, 17.679], [4.639, 8.668, 19.95], [1.926, 4.683, 13.111], [9.785, 0.79, 18.022], [1.393, 5.734, 14.426]]}, "run_times": ["melt and quench of 2 cells with the learned potential PET-MAD, 64 runs (157 atoms): 2,881 to 5,072 s each on 4 vCPUs (AMD EPYC, Intel Xeon).", "r²SCAN relaxation, 128 runs (157 atoms): 194 to 1,286 s each on 16 vCPUs (AMD EPYC, Intel Xeon).", "HSE06 single point, 4 runs (157 atoms): 409 to 692 s each on 16 vCPUs (AMD EPYC)."]}